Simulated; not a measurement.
{"formula": "BiMgO2F", "space_group": "P4mm", "property": "band gap under pressure", "method": {"name": "r²SCAN, from cells of slightly less and more volume with the shape and atoms relaxed, at 0 K", "program": "dft", "known_error": "In our tests of r²SCAN on nine mostly stiff crystals without moments, the gap's dE/d ln V was on average 1.0 eV from the measured one and its dE/dP 7 meV per GPa, though a soft crystal's error per GPa can be many times that."}, "notes": ["The slopes leave out spin–orbit coupling, which can change them.", "The remaining notes are on the crystal's structure and ground state.", "With spin–orbit coupling a gap in r²SCAN is usually too narrow, so it needn't be nearer the real one than the gap without."], "caution": "Some of these results are doubtful; see the notes after them.", "structure": {"cell": {"a": 3.836, "c": 4.833}, "sites": [["Bi", "1a", 0, 0, 0], ["Mg", "1b", 0.5, 0.5, 0.3704], ["O", "2c", 0.5, 0, 0.236], ["F", "1b", 0.5, 0.5, 0.7643]], "relaxed_in": "r²SCAN", "starting_structure": "a calculated one from the Open Quantum Materials Database"}, "values": {"gap_slope_with_pressure_meV_per_GPa": null, "gap_slope_with_log_volume_eV": 0.73, "least_direct_gap_slope_with_log_volume_eV": 1.36, "hydrostatic_bulk_modulus_GPa": null}, "ground_state": {"method": "r²SCAN", "program": "dft", "energy_above_hull_meV_per_atom": 2, "band_gap_eV": 2.75, "band_gap_with_spin_orbit_eV": 2.5, "magnetic_order": "none"}, "notes_on_the_results": {"notes": ["With 2% less and more volume (steps of 0.02 in ln V), and the shape and atoms relaxed, the pressure changes by +1.01 and −0.96 GPa, which is a bulk modulus of 49.2 GPa. Each 1% of volume changes a by 0.06% and c by 0.88%. Since layers, chains and molecules are too easily squeezed without dispersion forces, that modulus can't be trusted, and nor can a slope per GPa, so neither counts as a result.", "The r²SCAN gap changes by −13 meV when squeezed and by +16 meV when stretched, so dE/d ln V is 0.73 eV and dE/dP is −14.9 meV per GPa.", "The least direct gap changes by −28 meV when squeezed and by +26 meV when stretched, so its dE/d ln V is 1.36 eV and its dE/dP is −27.7 meV per GPa.", "A slope of under 1 eV in the volume is within the method's error, so even its sign is unsure.", "The remaining notes are on the crystal's structure and ground state.", "Without spin–orbit coupling, a wide gap in r²SCAN of an oxide of Bi is typically within about 10% of the measured edge of absorption."]}, "run_times": {"this_property": ["r²SCAN relaxation in a fixed cell, 5 runs (5 atoms, 490 k-points): from 8 s (2 steps) to 14 s (5 steps) on 4 vCPUs, summing to 55 s.", "r²SCAN single point with band energies, 3 runs (5 atoms, 150 k-points, bands at 42 k-points): 4 to 8 s each on 4 vCPUs, summing to 16 s.", "Together these used 4.7 vCPU-minutes."]}}